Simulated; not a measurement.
{"material": "amorphous SiO₂/largely crystalline HfO₂ with an oxide layer of W, at 10.9×10¹⁴ cations/cm²", "family": "thinner and thicker dipole layers between amorphous silica and largely crystalline hafnia", "design": {"dopant": "W", "codopant": null, "share": 50, "cations": 12}, "added_cations_1e14_per_cm2": {"W": 10.88}, "method": "Learned potentials made this structure. NEP89 quenched the two films, and PET-MAD relaxed them, and then, with every mass set to 25 u, melted the middle of the stack at 5000 K, held it at 3200 K for 4.5 ps, cooled it to 1400 K in 9 ps and then to 100 K, and relaxed it. r²SCAN at 500 eV (PAW, Γ point, dipole correction) then relaxed it for up to 12 steps, towards 0.12 eV/Å. Atoms tagged 0 stayed where the potentials put them, and those tagged 2 moved as one body. The undoped stacks' and crystalline oxides' values were calculated beforehand in the DFT code, with the same PAW files. A threshold shift is the vacuum step of a blank, which is the same stack with a layer of HfO₂, less this stack's. Each film's order is measured by the strongest Bragg peak of its outermost 12 cations, which is 1 in a perfect crystal. With only that many atoms, even a glass has a sizeable peak by chance. They are mostly atoms that are held during the melt, so either film can be less ordered nearer the layer. A cell counts only if a chain of bonds to oxygen joins the silica to the hafnia. By our own rule, a bond is within 1.25 times the sum of two covalent radii, or 3.1 Å for Ag, Cd, Hg, Tl, Pb, Bi and Po. This test wasn't applied to the blank's cells, or to those of the check against measurements. The blank's layer has as many cations as this one. What HSE06 adds to the blank is taken from a blank with eight.", "check_against_measurements": "At this dose the method failed its check. With La, Al and Y, mean shifts from the blank were 0.37 V off, where predicting no shift gives 0.29, though the three came out in the measured order. From the stack with no layer, which wasn't the check's zero, they were 0.20 V off. The measured values were interpolated or scaled from other doses, and the other elements and quantities are unchecked at this one. No measured shift was compared for W.", "limits": "There is no silicon channel, gate metal or fixed charge, and the layer was put at the interface by hand. The potentials have no explicit long-range electrostatics. PET-MAD's energies favour large dipoles more than r²SCAN's do, so it probably exaggerates differences between layers. The slab's free faces can set its gap. The melt's height is fixed by an assumed volume for each oxide, which the added thickness mostly repeats.", "zero_of_the_shifts": "The blank only adds HfO₂ to HfO₂, which should shift nothing, yet its vacuum step lies 0.41 ± 0.05 V from that of the stack with no layer, for an unknown cause. So the zero of these shifts is unsure by about that much, and those from the blank were mostly more negative than the measured ones. This layer's mean shift is negative from the blank and positive from the stack with no layer, so the calculation doesn't show which way it moves a threshold.", "threshold_shift_of_all_cells_V": {"mean": -0.392, "standard_error": 0.086, "cells": 108, "mean_from_the_stack_with_no_layer": 0.01}, "r2SCAN": {"vacuum_step_hafnia_less_silica_eV": -2.374, "slab_gap_eV": 0.51, "highest_filled_state_shares": {"O": 0.95, "Si": 0.05, "Hf": 0.0, "W": 0.0}, "lowest_empty_state_shares": {"O": 0.37, "Si": 0.01, "Hf": 0.0, "W": 0.62}, "threshold_shift_V": 0.245, "largest_force_left_eV_per_angstrom": 0.097, "dopants": {"W": {"effective_coordination_number": 4.26, "oxygen_bond_angstrom": 1.815, "share_of_its_oxygens_on_Si": 0.2, "share_of_its_oxygens_on_Hf": 0.25}}, "strongest_Bragg_peak_of_the_outermost": {"Hf": 1.0, "Si": 0.53}, "fewest_bonds_to_cut_to_part_the_films": 5, "Si_O_Si_bridges": 44, "oxygens_on_one_Si": 9, "O_O_bonds": 0}, "structure_from_the_learned_potentials": {"cell_angstrom": [10.5, 10.5, 33.0], "elements": "O Si O O O O O O O O O O O Si Si Si O O Si Si O O O O Si Si O Si Si O Si O Si O O O O Si O Si Si O O O Si O O O O O Si O O O O O O O Si O Si O Si O O Si Si Si Si O O O O Hf O O O Hf O O O Hf O O Hf O O Hf Hf O O Hf O O O O Hf O O O O Hf Hf O Hf O Hf Hf O Hf O O O Hf O O Hf O O Hf O O O Hf Hf O Hf O O O O Hf Hf O O Hf O O O O O Hf O O W O O W W O W O O O O O O O O O W O W O W O W O W O O O O O O O O O O O O O O O O W W O O O O W", "tags": "100110001110111100110010000011100110110001111101011010011110000111001100121121222111221122211111122121222221211212221121221121112212211221112221111111111111111111111111111111111111111111111111", "positions_angstrom": [[8.714, 10.103, 12.375], [8.002, 7.991, 6.149], [7.133, 3.147, 7.52], [7.868, 6.606, 9.546], [3.338, 7.381, 10.435], [8.863, 3.274, 5.612], [6.727, 7.056, 5.762], [1.797, 2.548, 8.599], [8.248, 5.76, 14.183], [4.58, 8.124, 16.957], [3.597, 4.686, 10.696], [3.029, 1.208, 6.685], [9.14, 7.557, 12.327], [8.852, 1.041, 13.067], [0.554, 4.426, 11.391], [0.927, 7.521, 15.571], [7.755, 9.486, 5.487], [6.931, 1.698, 5.263], [4.94, 4.903, 11.554], [4.204, 0.068, 11.932], [6.109, 5.636, 7.895], [7.339, 0.576, 7.623], [0.637, 9.33, 11.746], [2.779, 5.827, 8.5], [5.842, 5.8, 6.308], [6.678, 1.872, 8.39], [9.803, 2.257, 8.068], [6.895, 0.259, 6.065], [3.981, 8.754, 9.582], [0.044, 6.906, 14.384], [9.5, 6.337, 13.279], [10.271, 7.116, 8.28], [10.006, 3.238, 6.749], [2.672, 0.554, 11.688], [5.895, 3.647, 11.769], [5.298, 10.439, 6.067], [10.404, 3.429, 10.311], [6.483, 2.195, 11.492], [10.113, 4.796, 7.195], [2.876, 5.554, 6.901], [8.895, 7.682, 8.938], [6.979, 1.993, 9.964], [5.833, 5.932, 10.732], [4.705, 9.525, 10.858], [9.575, 8.95, 11.615], [1.822, 9.549, 17.949], [8.03, 8.326, 7.733], [1.264, 5.692, 10.706], [1.516, 6.285, 6.316], [5.308, 1.228, 11.996], [1.561, 10.262, 10.751], [4.183, 9.732, 8.232], [7.802, 2.054, 12.418], [0.881, 2.665, 6.1], [4.234, 6.1, 6.177], [9.216, 8.804, 10.055], [4.209, 9.925, 13.457], [2.343, 9.418, 9.672], [2.75, 5.954, 10.084], [3.01, 3.944, 6.707], [10.464, 6.344, 6.856], [6.355, 4.455, 5.492], [4.367, 0.51, 7.27], [9.976, 5.045, 12.448], [0.503, 0.849, 10.113], [6.244, 6.541, 9.276], [2.219, 2.569, 7.019], [7.271, 3.165, 5.907], [0.369, 2.235, 9.304], [5.344, 7.836, 9.049], [9.401, 7.14, 5.85], [5.075, 1.674, 8.173], [5.405, 6.184, 19.096], [9.226, 10.096, 27.309], [4.856, 10.437, 21.729], [1.878, 9.611, 22.455], [5.726, 8.633, 25.916], [9.198, 5.681, 23.605], [2.226, 0.856, 25.729], [2.227, 3.381, 25.917], [7.477, 0.89, 27.685], [7.609, 8.35, 22.344], [5.704, 7.622, 22.186], [0.537, 7.268, 23.916], [7.476, 7.514, 26.206], [3.975, 6.141, 27.677], [5.086, 5.144, 21.619], [0.606, 3.16, 22.44], [2.227, 10.098, 27.31], [3.978, 8.949, 27.737], [9.224, 0.85, 25.726], [5.721, 0.804, 23.629], [7.403, 2.056, 24.054], [4.568, 5.055, 15.916], [7.271, 4.743, 23.373], [7.488, 7.184, 24.062], [3.866, 3.309, 22.369], [3.977, 0.89, 27.681], [2.227, 8.631, 25.918], [1.961, 1.394, 14.773], [5.727, 6.107, 25.724], [2.24, 5.83, 23.615], [3.976, 2.266, 26.21], [9.226, 3.376, 25.921], [5.727, 4.85, 27.306], [7.473, 3.7, 27.736], [3.975, 7.517, 26.207], [5.726, 0.037, 20.037], [7.475, 8.948, 27.732], [3.859, 8.637, 22.483], [4.014, 9.958, 23.972], [0.478, 3.697, 27.736], [7.172, 4.038, 20.393], [5.727, 10.099, 27.309], [9.228, 8.628, 25.918], [0.474, 6.138, 27.686], [7.684, 2.982, 22.316], [3.939, 7.281, 24.056], [9.23, 6.1, 25.725], [2.314, 0.709, 23.66], [2.221, 6.105, 25.727], [3.977, 3.7, 27.735], [0.513, 4.697, 23.913], [0.566, 8.081, 22.027], [0.476, 7.511, 26.211], [2.412, 7.163, 22.0], [5.662, 6.009, 23.581], [9.401, 1.719, 21.809], [0.477, 8.947, 27.737], [7.476, 6.141, 27.677], [3.926, 2.029, 24.074], [2.226, 4.849, 27.309], [7.475, 2.263, 26.211], [5.7, 2.423, 22.27], [2.22, 6.567, 15.675], [0.477, 2.262, 26.21], [5.726, 3.383, 25.915], [5.516, 3.694, 18.157], [9.361, 4.183, 22.161], [0.682, 1.95, 24.029], [5.729, 0.857, 25.728], [9.227, 4.848, 27.309], [0.474, 0.888, 27.681], [0.878, 2.693, 20.149], [1.092, 2.701, 13.986], [4.421, 8.799, 19.792], [10.373, 1.603, 13.013], [5.551, 4.507, 19.956], [8.139, 5.043, 15.897], [7.253, 1.348, 20.484], [8.905, 1.637, 16.354], [2.156, 4.457, 22.064], [2.644, 6.816, 18.59], [1.356, 9.069, 15.3], [7.818, 3.238, 16.122], [4.244, 3.249, 20.217], [9.83, 0.289, 19.393], [6.935, 5.93, 16.69], [0.166, 7.626, 17.029], [4.346, 2.341, 16.144], [1.756, 10.487, 16.535], [6.262, 9.357, 15.194], [10.312, 6.659, 18.582], [4.675, 1.028, 18.617], [4.215, 7.49, 18.555], [2.73, 3.918, 18.085], [4.598, 9.095, 15.031], [10.304, 3.161, 15.101], [1.021, 3.18, 18.506], [7.826, 0.819, 17.374], [2.056, 1.695, 17.636], [0.43, 7.608, 19.973], [8.48, 0.985, 14.68], [4.278, 7.408, 14.454], [4.411, 5.278, 13.079], [3.578, 10.299, 16.078], [10.44, 0.538, 16.44], [9.522, 9.509, 21.913], [2.374, 1.929, 22.082], [7.132, 9.97, 23.256], [4.022, 4.738, 23.857], [9.212, 7.006, 22.094], [9.601, 5.395, 16.776], [1.528, 3.492, 12.323], [8.655, 6.684, 18.934], [4.102, 2.574, 17.795], [8.837, 0.304, 20.763], [2.344, 4.144, 14.606], [9.979, 2.669, 17.706], [7.396, 9.367, 20.432], [0.478, 4.953, 18.865], [3.524, 5.562, 14.693]]}, "structure_after_r2SCAN": {"cell_angstrom": [10.5, 10.5, 33.0], "elements": "O Si O O O O O O O O O O O Si Si Si O O Si Si O O O O Si Si O Si Si O Si O Si O O O O Si O Si Si O O O Si O O O O O Si O O O O O O O Si O Si O Si O O Si Si Si Si O O O O Hf O O O Hf O O O Hf O O Hf O O Hf Hf O O Hf O O O O Hf O O O O Hf Hf O Hf O Hf Hf O Hf O O O Hf O O Hf O O Hf O O O Hf Hf O Hf O O O O Hf Hf O O Hf O O O O O Hf O O W O O W W O W O O O O O O O O O W O W O W O W O W O O O O O O O O O O O O O O O O W W O O O O W", "tags": "100110001110111100110010000011100110110001111101011010011110000111001100121121222111221122211111122121222221211212221121221121112212211221112221111111111111111111111111111111111111111111111111", "positions_angstrom": [[8.778, 10.087, 12.398], [8.002, 7.991, 6.149], [7.133, 3.147, 7.52], [7.889, 6.598, 9.55], [3.404, 7.364, 10.45], [8.863, 3.274, 5.612], [6.727, 7.056, 5.762], [1.797, 2.548, 8.599], [8.422, 5.749, 14.264], [4.849, 8.039, 16.896], [3.66, 4.656, 10.649], [3.029, 1.208, 6.685], [9.224, 7.537, 12.356], [8.942, 1.035, 13.056], [0.632, 4.404, 11.386], [1.114, 7.517, 15.54], [7.755, 9.486, 5.487], [6.931, 1.698, 5.263], [5.003, 4.873, 11.498], [4.258, 0.067, 11.923], [6.109, 5.636, 7.895], [7.339, 0.576, 7.623], [0.682, 9.328, 11.756], [2.779, 5.827, 8.5], [5.842, 5.8, 6.308], [6.678, 1.872, 8.39], [9.803, 2.257, 8.068], [6.895, 0.259, 6.065], [4.018, 8.752, 9.577], [0.209, 6.926, 14.363], [9.634, 6.331, 13.301], [10.271, 7.116, 8.28], [10.006, 3.238, 6.749], [2.721, 0.554, 11.703], [5.964, 3.632, 11.755], [5.298, 10.439, 6.067], [10.437, 3.421, 10.328], [6.546, 2.174, 11.494], [10.113, 4.796, 7.195], [2.876, 5.554, 6.901], [8.895, 7.682, 8.938], [7.011, 1.961, 9.965], [5.88, 5.932, 10.72], [4.753, 9.528, 10.849], [9.626, 8.933, 11.617], [2.003, 9.533, 17.926], [8.03, 8.326, 7.733], [1.34, 5.684, 10.737], [1.516, 6.285, 6.316], [5.366, 1.221, 12.025], [1.6, 10.267, 10.757], [4.183, 9.732, 8.232], [7.87, 2.038, 12.426], [0.881, 2.665, 6.1], [4.234, 6.1, 6.177], [9.228, 8.793, 10.071], [4.288, 9.877, 13.437], [2.375, 9.395, 9.704], [2.81, 5.948, 10.075], [3.01, 3.944, 6.707], [10.464, 6.344, 6.856], [6.355, 4.455, 5.492], [4.367, 0.51, 7.27], [10.103, 5.018, 12.5], [0.534, 0.849, 10.124], [6.27, 6.546, 9.256], [2.219, 2.569, 7.019], [7.271, 3.165, 5.907], [0.376, 2.228, 9.295], [5.38, 7.844, 9.045], [9.401, 7.14, 5.85], [5.075, 1.674, 8.173], [5.536, 6.011, 19.078], [9.469, 9.855, 27.298], [5.07, 10.23, 21.705], [2.099, 9.393, 22.49], [5.969, 8.391, 25.905], [9.432, 5.472, 23.588], [2.469, 0.614, 25.718], [2.47, 3.14, 25.906], [7.72, 0.648, 27.674], [7.838, 8.136, 22.306], [5.929, 7.42, 22.167], [0.767, 7.041, 23.915], [7.718, 7.273, 26.194], [4.217, 5.899, 27.666], [5.29, 4.972, 21.604], [0.838, 2.948, 22.433], [2.469, 9.856, 27.299], [4.22, 8.707, 27.726], [9.467, 0.609, 25.715], [5.964, 0.586, 23.617], [7.643, 1.84, 24.028], [4.765, 4.99, 15.851], [7.49, 4.534, 23.336], [7.728, 6.973, 24.032], [4.097, 3.078, 22.359], [4.219, 0.649, 27.67], [2.469, 8.389, 25.907], [2.14, 1.367, 14.7], [5.97, 5.865, 25.713], [2.48, 5.606, 23.605], [4.219, 2.024, 26.199], [9.469, 3.134, 25.91], [5.969, 4.608, 27.295], [7.716, 3.459, 27.725], [4.218, 7.275, 26.196], [5.936, -0.111, 20.022], [7.718, 8.707, 27.721], [4.088, 8.424, 22.493], [4.263, 9.736, 23.967], [0.72, 3.456, 27.725], [7.38, 3.88, 20.38], [5.97, 9.858, 27.298], [9.471, 8.386, 25.907], [0.716, 5.897, 27.675], [7.91, 2.767, 22.296], [4.173, 7.055, 24.044], [9.472, 5.858, 25.714], [2.55, 0.498, 23.656], [2.463, 5.863, 25.716], [4.22, 3.458, 27.724], [0.746, 4.479, 23.893], [0.808, 7.882, 22.036], [0.718, 7.269, 26.2], [2.641, 6.949, 21.993], [5.898, 5.795, 23.574], [9.641, 1.504, 21.79], [0.72, 8.706, 27.726], [7.718, 5.9, 27.666], [4.164, 1.804, 24.058], [2.469, 4.607, 27.298], [7.718, 2.021, 26.2], [5.93, 2.197, 22.259], [2.39, 6.539, 15.646], [0.719, 2.021, 26.199], [5.969, 3.141, 25.904], [5.747, 3.571, 18.131], [9.587, 3.967, 22.159], [0.92, 1.725, 24.013], [5.972, 0.615, 25.717], [9.469, 4.606, 27.298], [0.717, 0.646, 27.67], [1.132, 2.571, 20.136], [1.229, 2.664, 13.941], [4.643, 8.666, 19.685], [10.468, 1.591, 12.997], [5.751, 4.333, 19.955], [8.388, 5.019, 15.972], [7.481, 1.172, 20.478], [9.125, 1.596, 16.347], [2.4, 4.239, 22.063], [2.808, 6.802, 18.452], [1.571, 9.052, 15.268], [8.058, 3.216, 16.203], [4.499, 3.027, 20.216], [10.042, 0.106, 19.361], [7.21, 5.889, 16.819], [0.374, 7.623, 17.007], [4.593, 2.261, 16.101], [1.982, 10.459, 16.508], [6.449, 9.324, 15.058], [10.604, 6.621, 18.555], [4.918, 0.895, 18.555], [4.429, 7.358, 18.464], [3.005, 3.828, 18.126], [4.781, 9.044, 14.97], [10.472, 3.133, 15.09], [1.272, 3.138, 18.518], [8.069, 0.753, 17.375], [2.286, 1.644, 17.589], [0.731, 7.54, 19.959], [8.617, 0.984, 14.687], [4.461, 7.353, 14.416], [4.473, 5.25, 13.026], [3.799, 10.243, 16.069], [10.66, 0.517, 16.394], [9.745, 9.294, 21.866], [2.61, 1.703, 22.065], [7.37, 9.759, 23.205], [4.27, 4.511, 23.843], [9.459, 6.793, 22.071], [9.891, 5.351, 16.8], [1.638, 3.461, 12.284], [8.955, 6.673, 18.932], [4.342, 2.45, 17.755], [9.056, 0.104, 20.739], [2.476, 4.116, 14.576], [10.246, 2.621, 17.698], [7.595, 9.199, 20.405], [0.736, 4.895, 18.911], [3.677, 5.514, 14.665]]}, "notes_on_the_results": {"note": "This is one small cell. Its step scatters from cell to cell by 0.6 to 1.2 V, depending on the layer, so only the mean of many is a prediction. A state's shares are as the DFT code divides it among the atoms, and another division would give other shares. In 25 of the 108 cells in the mean, cutting 3 bonds or fewer would part the two films. The other 83 have a mean shift of −0.36 ± 0.10 V."}, "run_times": ["melt and quench of 2 cells with the learned potential PET-MAD, 64 runs (192 atoms): 2,823 to 6,207 s each on 4 vCPUs (AMD EPYC, Intel Xeon).", "r²SCAN relaxation, 128 runs (192 atoms): 179 to 1,510 s each on 16 vCPUs (AMD EPYC, Intel Xeon).", "HSE06 single point, 4 runs (192 atoms): 663 to 1,367 s each on 16 vCPUs (AMD EPYC, Intel Xeon)."]}